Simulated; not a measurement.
{"formula": "LiCoO2", "space_group": "R-3m", "property": "the optical frequencies, with the atoms that move in each", "method": {"name": "lattice dynamics at Γ, starting from the crystal as relaxed in vdW-DF-cx", "program": "VASP 6.6.1", "run_in": "vdW-DF-cx", "as_run": ["VASP calculated the vibrations at Γ from displacements in vdW-DF-cx, for the relaxed crystal."], "in_general": "The harmonic frequencies at the zone centre of the primitive cell are calculated in the ground state's own method and magnetic order, for a metal or an insulator. They leave out the longitudinal shift, anharmonicity and the rest of the zone, so they can't show that a crystal is stable. Against 15 or more crystals' measurements, r²SCAN's and HSE06's highest frequency was typically 2 or 3% off, more if soft. Our DFT code gives the force constants, or VASP the forces on displaced atoms, from which our own scripts take them. The scripts impose the crystal's symmetry and the acoustic sum rule, and find the modes."}, "notes": ["VASP calculated the vibrations at Γ from displacements in vdW-DF-cx, for the relaxed crystal."], "structure": {"cell": {"a": 2.823, "c": 13.881}, "sites": [["Li", "3a", 0, 0, 0], ["Co", "3b", 0, 0, 0.5], ["O", "6c", 0, 0, 0.2392]], "relaxed_in": "vdW-DF-cx", "starting_structure": "a measured one from the Crystallography Open Database"}, "values": {"lowest_optical_vibration_at_Γ_in_cm⁻¹": 264, "highest_vibration_at_Γ_without_the_longitudinal_shift_in_cm⁻¹": 583}, "notes_on_the_results": {"notes": ["Optical vibrations at Γ in cm⁻¹, each with the element that has the largest share of its kinetic energy: 264 (×2, 92% Li), 409 (86% Li), 468 (×2, 100% O), 535 (54% O), 537 (×2, 66% O), 583 (100% O). In a polar crystal these are the transverse frequencies.", "Each element's frequency in cm⁻¹, if one of its atoms moved in every primitive cell, all in step, with the other atoms held, as a root mean square over sites and directions: Li 314, Co 324 and O 472. That leaves out the forces between an atom and its own copies, the nearest 2.8 Å away, so an atom that moved alone could be far faster. The root mean square of all the frequencies at Γ, with the three acoustic ones as zero, is 403 cm⁻¹."]}, "run_times": {"this_calculation": ["VASP, vdW-DF-cx forces in one displaced cell for Γ phonons, 4 runs (4 atoms, 864 k-points): 62 to 66 s each on 16 vCPUs (AMD EPYC), summing to 4.3 min."]}}